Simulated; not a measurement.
{"formula": "CdSb", "space_group": "Pbca", "property": "relaxed structure and ground state", "method": {"name": "PBE+D3", "program": "dft", "in_general": "The crystal is relaxed with density functional theory in a plane-wave PAW code, using PBE+D3, with spin. That is PBE, a GGA functional, with the D3(BJ) correction for dispersion forces. DFT starts from a learned potential's guess (PET-MAD or PET-OMat) where that lies near the starting structure, and from the starting structure too where the guess goes far. A few collinear magnetic orders are tried wherever a moment survives, and the relaxation keeps the starting symmetry unless such an order lowers it. All this is at 0 K, for perfectly ordered crystals, without zero-point energy, spin–orbit coupling or a Hubbard U."}, "values": {"volume_Å3_per_atom": 28.65, "density_g_per_cm3": 6.79, "formation_energy_eV_per_atom": 0.001, "band_gap_eV": 0.0, "magnetic_order": "none"}, "structure": {"cell": {"a": 6.471, "b": 8.291, "c": 8.545}, "sites": [["Cd", "8c", 0.0492, 0.1239, 0.1333], ["Sb", "8c", 0.1409, 0.5736, 0.8948]], "relaxed_in": "PBE+D3", "starting_structure": "a measured one from the Crystallography Open Database", "before_relaxation": {"space_group": "Pbca", "cell": {"a": 6.471, "b": 8.253, "c": 8.526}, "sites": [["Cd", "8c", 0.044, 0.119, 0.128], ["Sb", "8c", 0.136, 0.572, 0.892]]}}, "measured": ["Measured at an unlisted temperature: a = 6.471 Å, b = 8.253 Å and c = 8.526 Å (Wyckoff, Crystal Structures, volume 1, 1963; COD 9008881). The relaxed volume is 0.7% larger. In the measured cell, the relaxed fractional coordinates put every atom within 0.07 Å of its measured place. One Cd atom's nearest Cd in the measured crystal lies at 2.99 Å, and in the relaxed one those two lie 3.13 Å apart. Either the calculation or the measurement may be at fault, since published coordinates are often much less sure than the cell."], "notes_on_the_results": {"notes": ["Relaxed CdSb: space group Pbca, 16 atoms in the primitive cell, 28.65 Å³ per atom, 6.79 g/cm³", "Neighbours: Cd has 4 Sb at 2.80 to 3.12 Å and 1 Cd at 3.13 Å. Sb has 4 Cd at 2.80 to 3.12 Å and 1 Sb at 2.84 Å.", "Formation energy: 0.001 eV per atom, from hcp Cd (space group P6_3/mmc) and rhombohedral Sb (space group R-3m).", "Magnetism: no moments survive from a start with parallel spins.", "Band gap (PBE+D3): none, or under 0.05 eV, as the valence and conduction bands touch or nearly do. The density of states at the Fermi level, averaged over about 0.1 eV, is under 0.02 per eV per atom."]}, "run_times": {"this_calculation": ["PBE+D3 single point, 5 runs (16 atoms): from 8 s (36 k-points, light settings) to 55 s (24 k-points, spin-polarised) on 4 vCPUs (Intel Xeon), summing to 2.3 min.", "PBE+D3 relaxation (16 atoms, 54 k-points, 6 steps): 68 s on 16 vCPUs (Intel Xeon).", "PBE+D3 single point with band energies (16 atoms, 54 k-points, bands at 85 k-points): 18 s on 16 vCPUs (Intel Xeon).", "PBE+D3 single point with band energies, 3 runs (16 atoms, 54 k-points): from 22 s (bands at 18 k-points) to 41 s (bands at 29 k-points) on 4 vCPUs (Intel Xeon), summing to 1.7 min.", "s-dftd3, D3 dispersion energies at several volumes (16 atoms): 1 s on 4 vCPUs (Intel Xeon).", "Together these used 39 vCPU-minutes."]}}